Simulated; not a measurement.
{"formula": "SrS2", "space_group": "I4/mcm", "property": "lattice thermal conductivity", "of": {"temperature_K": 600}, "method": {"name": "the phonons' Boltzmann equation with three-phonon, four-phonon and isotope scattering, and wave-like tunnelling between branches, on forces from r²SCAN", "program": "Our DFT code, phono3py 4.13 and FourPhonon 1.3, with our own scripts for the force constants", "known_error": "In our test of r²SCAN near 300 K on 7 crystals with such strongly damped phonons, it was typically a factor of 1.4 from the measured value, and mostly too low."}, "notes": ["The conductivity is a mean over directions, for the perfect lattice as it is at 0 K, whether or not that survives to this temperature.", "The force constants were fitted to the forces in 108 randomly displaced supercells, with Born charges found by perturbation theory in our DFT code with r²SCAN.", "The strongest bonds set the cubic forces' share, which says little of a loosely held atom.", "The carriers' medians are weighted by the heat that each mode carries, and that of the free path needn't be the product of the other two. These medians follow whichever modes still carry the heat, so more scattering can raise them.", "Branches are counted from the lowest at each wavevector.", "The phonons' mesh has 2,178 wavevectors, and a listed mode's share of the heat is that of all its equivalent wavevectors together. The modes nearest Γ also stand for the longer waves that the mesh misses, so their shares, and those of the lowest frequencies, depend on the mesh.", "Tunnelling between branches is in the conductivity, and is left out of the shares of the heat and of the medians.", "The grains' walls are taken to scatter every phonon. The values by axis within one grain have the bulk crystal's tunnelling.", "Wavevectors q are in the reciprocal axes of the conventional cell.", "The remaining notes are on the crystal's structure and ground state.", "The measured crystal that matches it was made under high pressure, and may be only metastable at normal pressure.", "The gap in r²SCAN is typically 20 to 30% too narrow, by our tests."], "caution": "Some of these results are doubtful; see the notes after them.", "structure": {"cell": {"a": 6.128, "c": 7.683}, "sites": [["Sr", "4a", 0, 0, 0.25], ["S", "8h", 0.1218, 0.6218, 0]], "relaxed_in": "r²SCAN", "starting_structure": "a measured one from the Crystallography Open Database"}, "values": {"conductivity_W_per_m_K": 2.3, "conductivity_by_axis_W_per_m_K": {"a": 2.4, "b": 2.4, "c": 2.0}, "isotopically_pure_conductivity_W_per_m_K": 2.3, "conductivity_in_100_nm_grains_W_per_m_K": 1.8, "conductivity_by_axis_within_one_100_nm_grain_W_per_m_K": {"a": 1.9, "b": 1.9, "c": 1.6}, "frequency_below_which_heat_is_carried_in_100_nm_grains_cm-1": {"50%": 81, "90%": 151}, "percent_of_heat_by_the_lowest_three_branches_in_100_nm_grains": 62, "lattice_thermal_diffusivity_mm2_per_s": 1.3, "isochoric_heat_capacity_MJ_per_m3_K": 1.68, "heat_carriers": {"median_free_path_nm": 10, "median_speed_km_per_s": 3.0, "median_lifetime_ps": 3.3, "percent_of_heat_capacity_that_carries_half_the_heat": 1.6}, "frequency_below_which_heat_is_carried_cm-1": {"50%": 69, "90%": 140}, "percent_of_heat_by_frequency_cm-1": {"0 to 20": 5, "20 to 40": 22, "40 to 60": 15, "60 to 80": 16, "80 to 100": 14, "100 to 120": 10, "120 to 140": 8, "140 to 160": 4, "160 to 180": 2, "over 180": 4}, "percent_of_heat_by_branch": {"1": 20, "2": 22, "3": 28, "4": 4, "5": 7, "6": 5, "7 to 18": 13}, "modes_that_carry_the_most_heat": [{"branch": 1, "at": "q = (1/11, 0, 1/9)", "equivalent_wavevectors": 8, "frequency_cm-1": 21, "speed_km_per_s": 3.0, "lifetime_ps": 60, "percent_of_heat": 4.4}, {"branch": 3, "at": "q = (1/11, 0, 0)", "equivalent_wavevectors": 4, "frequency_cm-1": 25, "speed_km_per_s": 5.0, "lifetime_ps": 37, "percent_of_heat": 4.4}, {"branch": 3, "at": "q = (0, 0, 1/9)", "equivalent_wavevectors": 2, "frequency_cm-1": 25, "speed_km_per_s": 5.2, "lifetime_ps": 64, "percent_of_heat": 3.9}, {"branch": 2, "at": "q = (1/11, 0, 0)", "equivalent_wavevectors": 4, "frequency_cm-1": 20, "speed_km_per_s": 4.0, "lifetime_ps": 34, "percent_of_heat": 2.5}, {"branch": 3, "at": "q = (1/11, 1/11, 0)", "equivalent_wavevectors": 4, "frequency_cm-1": 42, "speed_km_per_s": 5.9, "lifetime_ps": 15, "percent_of_heat": 2.1}, {"branch": 3, "at": "q = (2/11, 1/11, 1/9)", "equivalent_wavevectors": 16, "frequency_cm-1": 65, "speed_km_per_s": 5.3, "lifetime_ps": 4.3, "percent_of_heat": 1.4}, {"branch": 3, "at": "q = (2/11, 1/11, 0)", "equivalent_wavevectors": 8, "frequency_cm-1": 63, "speed_km_per_s": 5.5, "lifetime_ps": 6.8, "percent_of_heat": 1.3}, {"branch": 2, "at": "q = (1/11, 0, 1/9)", "equivalent_wavevectors": 8, "frequency_cm-1": 24, "speed_km_per_s": 3.6, "lifetime_ps": 11, "percent_of_heat": 1.2}], "heat_capacity_weighted_anharmonic_linewidth_percent_of_frequency": 4.8, "cubic_forces_at_classical_thermal_displacements_percent_of_harmonic": 27, "four_phonon_percent_of_heat_carrying_phonons_scattering": 13, "tunnelling_percent_of_conductivity": 8}, "ground_state": {"method": "r²SCAN", "program": "our DFT code", "energy_above_hull_meV_per_atom": 22, "magnetic_order": "none"}, "notes_on_the_results": {"notes": ["The conductivity would be 15% higher without four-phonon scattering, and unchanged in the relaxation-time approximation.", "Our own correction for the longest sound waves, which phono3py's mesh samples poorly, gives 9% of the conductivity.", "Tunnelling isn't calculated again for the mean values without four-phonon scattering, with one isotope of each element and in grains, but is held at 0.19 W/(m K).", "By the fitted force constants, the lowest optical mode at Γ is 89 cm⁻¹, with 52% of its kinetic energy on S and 48% on Sr; and the lowest mode of the waves that double the cell, at q = (1/2, 1/2, 0), is 65 cm⁻¹, moving the atoms mostly perpendicular to c, with 87% of its kinetic energy on Sr and 13% on S.", "At 600 K its phonons are strongly damped. Heat then also shifts their frequencies, which is left out, and can change the value by a third or more.", "A separate calculation of its harmonic spectrum, by frozen waves, found no imaginary mode at its own wavevectors.", "The remaining notes are on the crystal's structure and ground state.", "Only estimates put some other structures of this formula higher, so one may still be lower. They rest partly on a stored DFT result in ABINIT's r²SCAN, shifted by a fit to the scale of our DFT code's r²SCAN, and partly on a structure that a learned potential relaxed, and DFT didn't."]}, "run_times": {"this_property": ["Drawing of randomly displaced supercells: 1 s on 4 vCPUs (AMD EPYC).", "Our DFT code, r²SCAN single point, 110 runs: from 8 s (18 atoms, 12 k-points) to 29 s (30 atoms, 12 k-points) on 4 vCPUs (AMD EPYC), summing to 31 min.", "Our DFT code, r²SCAN single point, 2 runs (30 atoms, 16 k-points): 11 to 12 s each on 16 vCPUs (AMD EPYC).", "Our DFT code, r²SCAN DFPT permittivity and Born charges with their ground state (6 atoms, 5×5×5 k-mesh, further k-points of its own for the field's response): 20 s on 4 vCPUs (AMD EPYC).", "phono3py and FourPhonon, phonon Boltzmann transport with three-phonon scattering and randomly sampled four-phonon processes, after a fit of force constants to given forces (6 atoms, 2,178 three-phonon q-points): 2.5 min on 16 vCPUs (Intel Xeon).", "Together these used 2.9 vCPU-hours."]}}